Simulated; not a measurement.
{"formula": "Ba2LuAuO6", "space_group": "Fm-3m", "property": "relaxed structure and formation energy", "method": {"name": "r²SCAN", "program": "our DFT code", "known_error": "On oxides and halides in our tests, it missed measured formation enthalpies by 0.07 eV per atom and volumes by 1% on average. Its competing phases and elements may have used any of our builds. Put on one zero, their energies agreed within 0.13 meV per atom in nine of ten, but about one magnetic run in fifty ended in another state."}, "notes": ["A learned potential took the relaxation's first steps, and DFT finished it. No distortion of lower symmetry was looked for, except any that an order of spins or orbitals brings, so the crystal may be unstable against one.", "The values with spin–orbit coupling rest on a further run, with no atom moved. All the others leave it out. In our tests on six compounds, our DFT code and VASP differed by 0.01 eV per atom on average in the coupling's effect on the formation energy.", "The hull is built from a list of measured and predicted phases of these elements, in the same method. Most of those were relaxed by a learned potential and then loosely by DFT, which in a few left the potential's cell as it was.", "In our tests the cohesive energies of 22 transition metals missed by 0.4 eV per atom on average, and a compound carries its elements' errors in proportion.", "The formation energy is relative to bcc Ba, hcp Lu (ferromagnetic in r²SCAN, unlike the real metal; the moments lower that metal by about 25 meV per Lu atom), fcc Au and O₂ molecules.", "Our list of phases has no other structure of this formula, so none was compared.", "In our tests on compounds of Rh, Ir, Pd, Pt or Au with oxygen or a halogen, the gap in r²SCAN was typically 30 to 50% narrower than HSE06's, which may itself be too wide."], "structure": {"cell": {"a": 8.321}, "sites": [["Ba", "8c", 0.25, 0.25, 0.25], ["Lu", "4a", 0, 0, 0], ["Au", "4b", 0.5, 0.5, 0.5], ["O", "24e", 0.2595, 0, 0]], "relaxed_in": "r²SCAN", "before_relaxation": {"source": "a calculated one from the Alexandria database", "space_group": "Fm-3m", "cell": {"a": 8.405}, "sites": [["Ba", "8c", 0.25, 0.25, 0.25], ["Lu", "4a", 0, 0, 0], ["Au", "4b", 0.5, 0.5, 0.5], ["O", "24e", 0.2577, 0, 0]]}}, "values": {"formation_energy_eV_per_atom": -2.322, "energy_above_hull_meV_per_atom": 0, "cohesive_energy_eV_per_atom": 5.21, "band_gap_eV": 1.9, "gap_is_direct": true, "least_direct_gap_eV": 1.9, "density_g_per_cm3": 8.56, "volume_Å3_per_atom": 14.4, "magnetic_order": "none", "formation_energy_with_spin_orbit_eV_per_atom": -2.346, "band_gap_with_spin_orbit_eV": 1.85, "least_direct_gap_with_spin_orbit_eV": 1.85, "dimensions_of_bonding": 3, "is_polar": false, "nearest_neighbours_Å": {"Au–O": 2.0, "Lu–O": 2.16, "Ba–O": 2.94}, "neighbours": {"Ba": "12 O at 2.94 Å [BaO₁₂ cuboctahedron]", "Lu": "6 O at 2.16 Å [LuO₆ octahedron]", "Au": "6 O at 2.00 Å [AuO₆ octahedron]", "O": "1 Au at 2.00 Å, 1 Lu at 2.16 Å and 4 Ba at 2.94 Å"}, "shortest_distances_of_other_pairs_Å": {"Ba–Lu": 3.6, "Ba–Au": 3.6}, "lowest_mixture_of_other_formulas": [{"formula": "BaO2", "space_group": "I4/mmm", "share_of_atoms": 0.3, "formation_energy_eV_per_atom": -2.087, "structure_is_from": "the Materials Project"}, {"formula": "BaAu2O4", "space_group": "I4_1/a", "share_of_atoms": 0.263, "formation_energy_eV_per_atom": -1.218, "structure_is_from": "the Materials Project"}, {"formula": "Lu2O3", "space_group": "Ia-3", "share_of_atoms": 0.25, "formation_energy_eV_per_atom": -3.86, "structure_is_from": "the Materials Project"}, {"formula": "Ba5Au2O8", "space_group": "I4/mmm", "share_of_atoms": 0.188, "formation_energy_eV_per_atom": -2.121, "structure_is_by_analogy": true}], "energy_above_that_mixture_meV_per_atom": -13}, "notes_on_the_results": {"notes": ["Through its 12 O, Ba shares faces with 6 Ba, 4 Lu and 4 Au, and corners with 12 Ba. Through its 6 O, Lu shares faces with 8 Ba, and corners with 6 Au. Through its 6 O, Au shares faces with 8 Ba, and corners with 6 Lu.", "The relaxed crystal is itself among the listed phases, one from Alexandria.", "No moments survive from a start with parallel spins.", "The band gap is direct, at X. The valence bands are as high at a point near k = (0.76, 0, 0), to within 0.01 eV. Here k is in the reciprocal axes of the conventional cell."]}, "run_times": {"relaxation_and_ground_state": ["The learned potential PET-MAD, first guess at the structure, which DFT may not use (10 atoms): 9 s on 4 vCPUs (AMD EPYC).", "Our DFT code, r²SCAN single point, 3 runs (10 atoms): from 7 s (4×4×4 k-mesh) to 10 s (4×4×4 k-mesh, spin-polarised) on 4 vCPUs (Intel Xeon), summing to 26 s.", "Our DFT code, r²SCAN relaxation (10 atoms, 4×4×4 k-mesh, 4 steps): 13 s on 4 vCPUs (Intel Xeon).", "Our DFT code, r²SCAN single point with band energies, 3 runs (10 atoms, 4×4×4 k-mesh): from 8 s (bands at 15 k-points) to 9 s (bands at 19 k-points) on 4 vCPUs (Intel Xeon), summing to 26 s.", "Our DFT code, r²SCAN+SOC single point with band energies (10 atoms, 4×4×4 k-mesh, bands at 10 k-points): 16 s on 4 vCPUs (Intel Xeon).", "Together these used 6.0 vCPU-minutes."]}}